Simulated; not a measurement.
{"property": "energy of a planar fault", "host": "BAs", "host_structure": "zinc-blende", "fault": "intrinsic stacking fault on (1 1 1)", "condition": "+3% of normal strain", "series": ["The intrinsic stacking fault on (1 1 1) in zinc-blende BAs, by normal strain"], "definition": "The energy is the excess over the perfect crystal, for each unit of the fault's area. A negative energy means that the faulted crystal lies below the perfect one. The strain lies along the normal, with the plane's lattice held. Every functional's energy is at r²SCAN's constant normal stress, and counts the work done against that, which is most of the strain's effect, so their agreement on it says little.", "method": "r²SCAN, with plane waves and PAW, in a periodic cell of 34 atoms with no vacuum, and one fault in its 48 Å. The stacking defines the structure, so none was searched for. The atoms and the cell relaxed along the normal, keeping the threefold symmetry. The plane waves faded out smoothly about a cutoff of 390 eV, with Gaussian smearing of 0.01 eV, and energies are taken to zero width. It was relaxed on 8×8×1 k-points, and its energy is on 14×14×1. The DFT code's search for lower electronic states ran on each final structure, and included magnetic ones. HSE06, PBEsol and LDA repeated it as single points on r²SCAN's structures, at 300, 300 and 300 eV. The structures were scaled by 0.997 for PBEsol and 0.989 for LDA, which brings the pure host to that functional's own volume. HSE06 took the coarser mesh, and its energies add r²SCAN's change from that to the finer one. TASK gave band edges alone. There is no spin–orbit coupling, and no vibration or temperature. Neighbours are listed out to 2.53 Å, or to 1.22 times the nearest one's distance if that is more.", "known_errors": "Against measured intrinsic, I2 and single Shockley faults in 20 semiconductors, the median error was 10% (6 mJ/m²) in r²SCAN, 11% in HSE06, 18% in PBEsol and 29% in LDA. r²SCAN missed by a factor of 1.7 to 4.6 in ZnO, where it was low, and in GaN, InN, BeO, ZnS and ZnSe, where it was high. Other stackings' energies weren't checked. Cells half as long again moved 14 faults' energies by 1.2 mJ/m² (0.5%) on average, and at most by 9 (2.5%). The effect of strain or of carriers hasn't been checked against measurements.", "fault_energy_mJ_per_m2": {"r2SCAN": 20.0, "HSE06": 17.8, "PBEsol": -3.4, "LDA": -4.9}, "agreement": "The methods disagree on the sign. They span 24.9, or 216% of their mean size.", "band_edges": {"about": "These are one-electron levels of the repeated cell, with no exciton. Each shift is from the perfect crystal's edge, aligned by the atoms' potentials midway between faults, and a narrowing over the gap means that the bands overlap. r²SCAN looked for the edges at the crystal's valleys and along lines of the plane's zone, and the other functionals took its best k-points, which are in the cell's first two reciprocal vectors. A share is a level's within 4 Å of a fault's middle, where 18% of the atoms lie. A level that the fault binds weakly or repels depends on the faults' spacing, and on the field that their steps of potential leave between them. A shift away from the gap comes from the repetition, and a lone fault has none. Against 12 measured falls of an exciton's energy at stacking faults, HSE06's narrowing had a median error of 23% (0.03 eV). It was within 15% for six of seven faults in 4H-SiC and 78% too large for the (4,1) fault, and 31 to 52% too small in GaN, ZnO and GaAs. Other boundaries' levels weren't checked. Cells half as long again moved five narrowings by 0.02 eV (14%) on average, and more than doubled 3C-SiC's, which is polar.", "HSE06": {"perfect_gap_eV": 1.767, "narrowing_eV": 0.003, "last_filled_level": {"shift_eV": 0.04, "share_near_a_fault": 0.44, "k_in_the_plane": [0.0, 0.0]}, "first_empty_level": {"shift_eV": 0.038, "share_near_a_fault": 0.07, "k_in_the_plane": [0.4, 0.0]}}, "r2SCAN": {"perfect_gap_eV": 1.311, "narrowing_eV": 0.002, "last_filled_level": {"shift_eV": 0.038, "share_near_a_fault": 0.43, "k_in_the_plane": [0.0, 0.0]}, "first_empty_level": {"shift_eV": 0.036, "share_near_a_fault": 0.07, "k_in_the_plane": [0.4, 0.0]}}, "TASK": {"perfect_gap_eV": 1.533, "narrowing_eV": 0.002, "last_filled_level": {"shift_eV": 0.04, "share_near_a_fault": 0.42, "k_in_the_plane": [0.0, 0.0]}, "first_empty_level": {"shift_eV": 0.038, "share_near_a_fault": 0.07, "k_in_the_plane": [0.4, 0.0]}}, "agreement_on_the_narrowing": "Every method is within 0.01 of zero."}, "rise_in_an_electron's_potential_energy_across_the_fault_towards_the_cation_face_eV": {"r2SCAN": -0.037, "HSE06": -0.044, "PBEsol": -0.038, "LDA": -0.038}, "at_the_fault_r2SCAN": {"energy_for_each_cell_of_the_plane_meV": 12.4, "area_of_that_cell_ang2": 9.91, "on_the_coarser_mesh_mJ_per_m2": 20.6, "expansion_along_the_normal_ang": 0.034, "layers_by_cubic_or_hexagonal_stacking": "cccccccchhccccccc", "nearest_inequivalent_atoms": [{"element": "B", "height_ang": -5.35, "stacking": "cubic", "neighbours_ang": "3 As at 2.082, 1 As at 2.122", "bader_charge_e": 0.2}, {"element": "As", "height_ang": -3.23, "stacking": "cubic", "neighbours_ang": "3 B at 2.082, 1 B at 2.122", "bader_charge_e": -0.2}, {"element": "B", "height_ang": -2.5, "stacking": "hexagonal", "neighbours_ang": "3 As at 2.082, 1 As at 2.143", "bader_charge_e": 0.2}, {"element": "As", "height_ang": -0.36, "stacking": "hexagonal", "neighbours_ang": "3 B at 2.083, 1 B at 2.143", "bader_charge_e": -0.2}, {"element": "B", "height_ang": 0.36, "stacking": "hexagonal", "neighbours_ang": "3 As at 2.083, 1 As at 2.140", "bader_charge_e": 0.19}, {"element": "As", "height_ang": 2.5, "stacking": "hexagonal", "neighbours_ang": "3 B at 2.084, 1 B at 2.140", "bader_charge_e": -0.2}, {"element": "B", "height_ang": 3.23, "stacking": "cubic", "neighbours_ang": "3 As at 2.084, 1 As at 2.120", "bader_charge_e": 0.2}, {"element": "As", "height_ang": 5.35, "stacking": "cubic", "neighbours_ang": "3 B at 2.082, 1 B at 2.120", "bader_charge_e": -0.2}]}, "perfect_crystal_r2SCAN": {"space_group": "F-43m (216)", "unstrained_cell_to_which_the_indices_refer": {"a_ang": 4.785, "b_ang": 4.785, "c_ang": 4.785, "alpha": 90.0, "beta": 90.0, "gamma": 90.0}, "bulk_modulus_at_fixed_shape_and_sites_GPa": 141, "unstrained_gap_eV": 1.38, "stress_xx_yy_zz_GPa_tension_positive": [0.9, 0.9, 9.6], "atoms": [{"element": "As", "neighbours_ang": "3 B at 2.082, 1 B at 2.124", "bader_charge_e": -0.2}, {"element": "B", "neighbours_ang": "3 As at 2.082, 1 As at 2.124", "bader_charge_e": 0.2}]}, "structure_r2SCAN": {"space_group": "P3m1 (156)", "cell_ang": [[3.383, 0.0, 0.0], [1.692, 2.93, 0.0], [0.0, 0.0, 48.403]], "atoms_ang": ["B 0.000 0.000 -0.016", "As 0.000 0.000 2.108", "B 3.383 1.953 2.829", "As 3.383 1.953 4.953", "B 1.692 0.977 5.674", "As 1.692 0.977 7.798", "B 0.000 0.000 8.519", "As 0.000 0.000 10.643", "B 3.383 1.953 11.365", "As 3.383 1.953 13.488", "B 1.692 0.977 14.210", "As 1.692 0.977 16.333", "B 0.000 0.000 17.055", "As 0.000 0.000 19.178", "B 3.383 1.953 19.900", "As 3.383 1.953 22.021", "B 1.692 0.977 22.743", "As 1.692 0.977 24.886", "B 3.383 1.953 25.611", "As 3.383 1.953 27.751", "B 1.692 0.977 28.476", "As 1.692 0.977 30.596", "B 0.000 0.000 31.317", "As 0.000 0.000 33.440", "B 3.383 1.953 34.161", "As 3.383 1.953 36.285", "B 1.692 0.977 37.007", "As 1.692 0.977 39.130", "B 0.000 0.000 39.852", "As 0.000 0.000 41.976", "B 3.383 1.953 42.697", "As 3.383 1.953 44.821", "B 1.692 0.977 45.542", "As 1.692 0.977 47.666"]}, "run_times": ["r²SCAN relaxation of the perfect crystal, in the DFT code (2 atoms): 7 s on 8 vCPUs (AMD EPYC).", "r²SCAN relaxation of a fault, with single points of it and of the perfect crystal, in the DFT code (34 atoms): 152 s on 16 vCPUs (Intel Xeon).", "HSE06 single points on r²SCAN's structures, in the DFT code (34 atoms): 251 s on 16 vCPUs (AMD EPYC).", "PBEsol search for the perfect crystal's volume, in the DFT code (2 atoms): 7 s on 8 vCPUs (AMD EPYC).", "PBEsol single points on r²SCAN's structures, in the DFT code (34 atoms): 69 s on 16 vCPUs (Intel Xeon).", "LDA search for the perfect crystal's volume, in the DFT code (2 atoms): 5 s on 8 vCPUs (Intel Xeon).", "LDA single points on r²SCAN's structures, in the DFT code (34 atoms): 75 s on 16 vCPUs (Intel Xeon).", "TASK single points on r²SCAN's structures, in the DFT code (34 atoms): 173 s on 16 vCPUs (Intel Xeon 6975P-C)."]}